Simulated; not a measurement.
{"formula": "Cd2ZnTe3", "space_group": "Cc", "property": "point defect", "of": {"defect": "interstitial Te"}, "method": {"name": "r²SCAN+rVV10 supercell at one k-point, searched from several starting structures in PBEsol, corrected for its size, and set against HSE06's band edges", "program": "VASP 6.6.1, with our DFT code for the band edges and the permittivity, and pydefect 0.10.1 for the correction", "known_error": "This sort of defect wasn't checked systematically, but donors' levels deeper than 0.1 eV were 0.4 eV from measured ones on average, and anion vacancies' 0.6 eV; formation energies were 0.5 eV off for Schottky and Frenkel pairs, nearly all in halides, and a like calculation of neutral oxygen vacancies was 0.8 eV off."}, "notes": ["Charges from +2 to −2 were calculated, in a supercell of 48 atoms whose images lie 11.9 Å apart. There, at one mean-value k-point, away from Γ, VASP relaxed 17 defect structures with PBEsol, and then, with r²SCAN+rVV10, the best at each charge that the defect held. A relaxation stops, often at its first step in the second functional, once it is predicted to gain under 4 meV more in the first or 8 meV in the second, and that gain is counted. One that runs out of steps may have up to 50 meV left. The size correction (after Kumagai and Oba) uses a static permittivity of 10.5 to 10.6 by axis.", "Each charge's spin was chosen at a k-point that splits degenerate levels, and in PBEsol unless another came close there, so a higher one may be the true one. Only its likeliest places were calculated, so a lower one may have been missed. Only the nearest neighbours are listed, so longer bonds may be left out.", "The remaining notes are on the crystal's structure and ground state.", "The gap in r²SCAN+rVV10 is typically 20 to 30% too narrow, by our tests.", "With spin–orbit coupling a gap in r²SCAN+rVV10 is usually too narrow, so it needn't be nearer the real one than the gap without."], "caution": "Some of these results are doubtful; see the notes after them.", "values": {"stable_charges": null, "transition_levels": null, "formation_energy_with_fermi_level_at_valence_band_top_eV": null, "formation_energy_with_fermi_level_in_mid_gap_eV": null}, "structure": {"cell": {"a": 7.791, "b": 13.542, "c": 7.771, "beta": 109.16}, "sites": [["Cd", "4a", 0, 0.0845, 0], ["Cd", "4a", 0.0022, 0.2542, 0.4994], ["Zn", "4a", 0.0006, 0.4203, 0.9987], ["Te", "4a", 0.1166, 0.4253, 0.3602], ["Te", "4a", 0.1208, 0.2601, 0.8823], ["Te", "4a", 0.1423, 0.0843, 0.3832]], "relaxed_in": "r²SCAN+rVV10", "starting_structure": "a calculated one from the Alexandria database"}, "ground_state": {"method": "r²SCAN+rVV10", "program": "our DFT code", "energy_above_hull_meV_per_atom": 4, "magnetic_order": "none"}, "notes_on_the_results": {"notes": ["The band edges are HSE06's, by our DFT code, 1.8 eV apart. Aligned by the mean electrostatic potential, HSE06's valence-band top lies 0.23 eV below r²SCAN+rVV10's, and its conduction-band bottom 0.20 eV above r²SCAN+rVV10's, whose gap is 1.33 eV with the supercell's settings. These values leave out spin–orbit coupling, which narrows the ground state's gap by 0.26 eV. Unless it is said below, a deep level stays put while those edges move, so its depth changes by that edge's shift.", "The defect's levels aren't settled, since at a charge of −2 the whole cell rearranged. Started from the same rearrangement, the perfect supercell gains nothing that matters in PBEsol, so the rearrangement is the defect's own, and reaches too far for this cell.", "The study goes on without counting those runs of the defect, so none of the numbers below is settled. As the Fermi level rises through the gap, the defect's charge goes from +2 to +1, then 0. (+2/+1) lies 0.01 eV above the valence-band top and 1.76 eV below the conduction-band bottom. (+1/0) lies 0.38 eV above the valence-band top and 1.39 eV below the conduction-band bottom.", "At a charge of 0, it has 1 Zn at 2.53 Å, 1 Te at 2.77 Å and 1 Cd at 3.15 Å, and one Te atom has moved 1.3 Å away from it. At a charge of +1, with one unpaired electron and 48% of the atoms' spin on one Te, it has 1 Zn at 2.57 Å, 1 Te at 2.71 Å and 1 Cd at 3.23 Å, and one Te atom has moved 1.2 Å away from it. At a charge of +2, it has 1 Zn at 2.58 Å and 2 Te at 2.75 to 2.87 Å, and one Zn atom has moved 1.1 Å away from it.", "Formation energy, not settled: 2.07 eV with the Fermi level in mid-gap (1.68 eV at the valence-band top and 2.07 eV at the conduction-band bottom), under the conditions of growth that favour the defect most, with a chemical potential, counted from the element at 0 K, of 0.00 eV for Te, in equilibrium with elemental Te. Under the conditions that favour it least, it costs 1.03 eV more. These energies put the crystal 4 meV per atom above its competing phases of other formulas, which is within the functional's error, so it is taken as level with them, which narrows the chemical potentials' range or fixes them.", "At a charge of +1 the defect can capture an electron from the conduction-band bottom, which frees 1.39 eV. Its luminescence isn't settled, since its levels aren't, so these numbers are only for information. The atoms then move, by 8.9 amu^½ Å in mass-weighted distance, and give 0.33 eV to phonons, so the emission peaks at 1.06 eV. Of that relaxation, 0.06 eV is the correction for the cell's size, mostly for the ions' polarisation beyond it. The motion and its forces are only those within the cell. By the forces that set off that motion, the phonons' mean energy is 11 meV, and so the Huang–Rhys factor is 31. That makes the band 0.14 eV wide at half its height in the cold, and 0.31 eV at 300 K. The two states' parabolas cross 0.84 eV up, which is the classical barrier to capture without light. Any error in HSE06's gap passes into these energies.", "At a charge of −2 at least one starting structure didn't settle, or rearranged the whole cell, and is left out. That near the valence-band top, and at so high a charge, (+2/+1) may not lie in the gap at all, given the error of the correction for the cell's size.", "These further numbers aren't settled. Another state at a charge of −2 isn't counted, since the whole cell rearranged. If it is counted, then by r²SCAN+rVV10's own states, at +2, +1, 0, −1 and −2, the uncounted state at a charge of −2 misses being stable by 0.54 eV."]}, "run_times": {"this_property": ["Our DFT code, r²SCAN single point, 2 runs (12 atoms): 16 s (3×3×3 k-mesh) and 49 s (108 k-points) on 4 vCPUs (AMD EPYC).", "Our DFT code, r²SCAN single point with band energies (12 atoms, 3×3×3 k-mesh, bands at 80 k-points): 20 s on 16 vCPUs (AMD EPYC).", "Our DFT code, r²SCAN single point with band energies, 2 runs (12 atoms): 19 s (3×3×3 k-mesh, bands at 5 k-points) and 30 s (60 k-points, bands at 4 k-points) on 4 vCPUs.", "Our DFT code, HSE06 single point (12 atoms, 36 k-points): 2.8 min on 16 vCPUs (AMD EPYC).", "Our DFT code, r²SCAN DFPT Γ-point phonons, permittivity and Born charges with their ground state (12 atoms, 4×4×4 k-mesh, 6×6×6 k-mesh for the density and further k-points of its own for the field's response): 3.5 min on 16 vCPUs (AMD EPYC).", "pydefect, finite-size charge corrections, 19 runs: 2 to 4 s each on 4 vCPUs (AMD EPYC), summing to 52 s.", "Its runs, timed or not, include those on the perfect crystal, and any on an element, but not those behind its hull of competing phases."]}}